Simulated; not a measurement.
{"formula": "ZrTaGa", "space_group": "P4/nmm", "property": "orbital make-up of the electronic states", "method": {"name": "r²SCAN, with Löwdin's projections of the states", "program": "our DFT code", "known_error": "In our tests on 61 crystals, our DFT code and VASP agreed within 0.05 eV on a centre and 1 point on a share nine times in ten, but another choice of orbitals often changes a share by 10 to 60% of itself, and typically moves a centre by 0.1 eV, or by 0.3 for an early metal's d and 0.7 for a metal's p."}, "notes": ["Our DFT code projects the states on free atoms' orbitals, made orthogonal by Löwdin's method, and our own script averages over energy, so counts and shares are approximate.", "A shell's centre is the mean energy of the middle 80% of its filled states, over all its element's atoms, and its marks are the means around their 10% and 90% points. Its count includes its share of the bonds, so a formally empty shell has one too.", "Energies are from the Fermi level, and states are counted down to −17 eV. A shell may have gaps between its marks, so its centre is a mean and needn't be a level. Weight in a distant band can pull a mark far out, and the centre too.", "Densities of states are of both spins, and are converged to about 5%, except beside narrow peaks and in dips. Those at the Fermi level are averaged over about 0.1 eV, so beside a steep edge they take in its tail.", "The rest of the states lies in shells that aren't named, such as most elements' outer s, or in no orbital, as between the atoms. Most metals' empty p shells aren't projected on, so their neighbours' counts and shares take in part of that weight.", "These states are calculated without spin–orbit coupling, which would split Ta 5d."], "structure": {"origin_choice": 2, "cell": {"a": 3.883, "c": 7.548}, "sites": [["Zr", "2c", 0.25, 0.25, 0.354], ["Ta", "2a", 0.75, 0.25, 0], ["Ga", "2c", 0.25, 0.25, 0.7337]], "relaxed_in": "r²SCAN", "starting_structure": "a calculated one from the Alexandria database"}, "values": {"filled_shells": {"Zr 4d": {"electrons_per_atom": 2.9, "centre_eV": -1.44, "lower_mark_eV": -4.8, "upper_mark_eV": -0.2}, "Ta 5d": {"electrons_per_atom": 4.0, "centre_eV": -1.86, "lower_mark_eV": -4.6, "upper_mark_eV": -0.5}, "Ga 4s": {"electrons_per_atom": 1.1, "centre_eV": -6.63, "lower_mark_eV": -7.9, "upper_mark_eV": -3.2}, "Ga 4p": {"electrons_per_atom": 2.5, "centre_eV": -2.14, "lower_mark_eV": -4.5, "upper_mark_eV": -0.7}}, "states_at_the_fermi_level_per_eV_per_atom": 0.78, "mean_states_per_eV_per_atom_in_ranges_from_the_fermi_level": {"−1.5 to 0 eV": 1.09, "−0.3 to 0 eV": 0.83, "0 to 0.3 eV": 0.64, "0 to 1.5 eV": 0.47}, "shares_at_the_fermi_level_percent": {"Zr 4d": 47, "Ta 5d": 36, "Ga 4p": 10, "the rest": 6}, "states_at_the_fermi_level_per_eV_per_atom_of_its_element": {"Zr 4d": 1.09, "Ta 5d": 0.85, "Ga 4s": 0.011, "Ga 4p": 0.24}}, "ground_state": {"method": "r²SCAN", "program": "our DFT code", "energy_above_hull_meV_per_atom": 26, "magnetic_order": "none"}, "notes_on_the_results": {"notes": ["Within 1.5 eV of the Fermi level the density of states, per eV and atom and averaged over about 0.1 eV, is highest (1.69) at −1.20 eV. It stays above half of that from −1.73 to −0.98 eV, which reaches beyond those 1.5 eV. Within 1.5 eV of the Fermi level it is lowest (0.39) at +1.25 eV."]}, "run_times": {"this_property": ["Our DFT code, r²SCAN single point with density of states (6 atoms, 405 k-points, 2,601-point k-mesh for the density of states): 52 s on 4 vCPUs (Intel Xeon)."]}}